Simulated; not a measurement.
{"formula": "MgNi2O3", "space_group": "P-3m1", "property": "orbital make-up of the electronic states", "method": {"name": "r²SCAN+U (U = 2.4 eV on Ni), with Löwdin's projections of the states", "program": "our DFT code", "known_error": "In our tests on eleven compounds of Cr to Ni, VASP's U, which acts on other orbitals than our DFT code's, gave the d states 1 to 9 points more of the valence edge, in one made the lowest empty state another band's, and moved the d states' centre up by up to 0.4 eV and the anion's p down by up to 0.6 in the five where those were compared, while another choice of orbitals often changes a share by 10 to 60% of itself."}, "notes": ["Our DFT code projects the states on free atoms' orbitals, made orthogonal by Löwdin's method, and our own script averages over energy, so counts and shares are approximate.", "A shell's centre is the mean energy of the middle 80% of its filled states, over all its element's atoms, and its marks are the means around their 10% and 90% points. Its count includes its share of the bonds, so a formally empty shell has one too.", "What a shell has below the lowest energy that is counted, as in the 2s bands of N, O and F, is left out, so its count can be short.", "Energies are from the valence-band top, and states are counted down to −12 eV. A shell may have gaps between its marks, so its centre is a mean and needn't be a level. Weight in a distant band can pull a mark far out, and the centre too.", "The U lowers the filled states of the shell that it acts on and raises the empty ones, so these figures depend on its size.", "The shares of the highest filled and the lowest empty state are means over any states that are degenerate with them. Those within 0.3 eV can differ, since a flatter band nearby can outweigh that state.", "The rest of the states lies in shells that aren't named, such as most elements' outer s, or in no orbital, as between the atoms. Most metals' empty p shells aren't projected on, so their neighbours' counts and shares take in part of that weight.", "The remaining notes are on the crystal's structure and ground state.", "In our tests on oxides of divalent Mn or Ni, the gap in r²SCAN with a U was mostly too narrow, by up to 1.8 eV.", "r²SCAN+U can choose the wrong magnetic order, or give one to a crystal that really has none."], "caution": "The crystal's structure or ground state is in some doubt; see the notes after the results.", "values": {"filled_shells": {"Ni 3d": {"electrons_per_atom": 8.2, "centre_eV": -2.49, "lower_mark_eV": -5.1, "upper_mark_eV": -0.7}, "O 2p": {"electrons_per_atom": 5.3, "centre_eV": -2.86, "lower_mark_eV": -5.4, "upper_mark_eV": -0.5}}, "shares_within_0.3_eV_of_the_valence_band_top_percent": {"O 2p": 67, "Ni 3d": 31, "the rest": 2}, "shares_within_0.3_eV_of_the_conduction_band_bottom_percent": {"Ni 3d": 82, "O 2p": 10, "the rest": 9}, "shares_of_the_highest_filled_state_percent": {"O 2p": 75, "Ni 3d": 24, "the rest": 1}, "shares_of_the_lowest_empty_state_percent": {"Ni 3d": 81, "O 2p": 6, "the rest": 13}}, "structure": {"cell": {"a": 2.971, "c": 7.21}, "sites": [["Mg", "1a", 0, 0, 0], ["Ni", "2d", "1/3", "2/3", 0.3329], ["O", "1b", 0, 0, 0.5], ["O", "2d", "1/3", "2/3", 0.8353]], "relaxed_in": "r²SCAN+U (U = 2.4 eV on Ni)", "starting_structure": "a calculated one from the Open Quantum Materials Database"}, "ground_state": {"method": "r²SCAN+U", "program": "our DFT code", "energy_above_hull_meV_per_atom": 11, "magnetic_order": "antiferromagnetic"}, "notes_on_the_results": {"notes": ["The remaining notes are on the crystal's structure and ground state.", "Another structure of this formula, one from OQMD in space group Immm, lies 8 meV per atom below the crystal."]}, "run_times": {"this_property": ["Our DFT code, r²SCAN+U single point with density of states (6 atoms, 400 k-points, 3,528-point k-mesh for the density of states, spin-polarised): 18 s on 16 vCPUs (AMD EPYC)."]}}